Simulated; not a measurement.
{"material": "amorphous Hf₆₀Sc₃₀Al₁₀ oxynitride with 31% N", "nominal_atomic_percent": {"Al": 3.91, "Hf": 23.45, "N": 18.88, "O": 42.03, "Sc": 11.73}, "how_its_cells_were_made": "The learned potential PET-MAD-S 1.6 cooled 6 melts of about 100 atoms (starting temperature 4400 to 4500 K) at 98 to 300 K/ps, with its pressure corrected to DFT's, to 45% of their starting temperature, and then to 300 K in a few ps. VASP, in r²SCAN+rVV10 without spin, then relaxed each glass's atoms and volume at 0 K. Springs kept the hot anions from pairing. So fast a quench leaves more disorder than a real glass has, and the composition may really crystallise or unmix.", "cell": "Number 3 of 6. One cell's values scatter about the glass's.", "atoms_in_the_cell": {"Al": 3, "Hf": 24, "N": 19, "O": 42, "Sc": 12}, "structure": {"method": "A learned potential's quench, last relaxed in r²SCAN+rVV10 by our DFT code.", "cubic_cell_side_angstrom": 10.859, "positions_angstrom": {"Al": [[2.43, 9.02, 0.94], [1.17, 4.8, 10.52], [9.45, 0.62, 7.92]], "Hf": [[7.36, 0.96, 1.36], [5.46, 9.14, 5.83], [1.05, 9.08, 8.06], [4.91, 6.07, 7.0], [7.1, 8.87, 0.1], [8.02, 0.36, 5.11], [4.53, 3.56, 1.36], [10.22, 7.34, 10.7], [9.77, 8.28, 5.87], [4.23, 6.34, 10.77], [3.94, 1.13, 6.62], [9.68, 5.41, 7.75], [2.34, 3.63, 5.46], [10.4, 0.02, 0.46], [0.75, 0.72, 5.79], [5.4, 6.22, 4.04], [8.05, 7.58, 3.17], [2.04, 5.85, 2.41], [0.8, 2.97, 8.19], [1.93, 5.99, 7.83], [7.93, 4.07, 2.42], [7.33, 5.25, 9.9], [6.49, 0.88, 8.66], [5.5, 1.74, 3.89]], "N": [[1.43, 1.92, 4.34], [0.3, 6.08, 9.3], [6.86, 0.19, 3.33], [5.79, 10.53, 0.69], [0.83, 7.68, 6.58], [9.33, 1.66, 1.36], [5.54, 4.82, 0.09], [0.55, 4.52, 6.82], [7.23, 5.74, 3.21], [8.78, 7.06, 6.99], [3.21, 5.16, 6.47], [4.48, 10.72, 4.82], [2.19, 2.1, 7.01], [4.21, 7.54, 5.39], [8.57, 4.05, 8.75], [8.18, 7.18, 9.94], [7.86, 1.17, 7.27], [5.2, 2.26, 7.8], [6.34, 2.76, 2.2]], "O": [[7.51, 9.49, 6.22], [9.89, 6.9, 4.29], [4.08, 5.21, 2.83], [4.93, 10.44, 7.67], [0.28, 3.28, 10.25], [7.31, 1.78, 10.27], [7.01, 2.23, 5.08], [0.52, 5.85, 1.07], [2.96, 7.37, 1.11], [9.82, 0.95, 4.6], [9.12, 9.24, 4.1], [8.8, 4.47, 6.07], [10.09, 0.92, 9.54], [2.94, 9.95, 10.33], [4.11, 2.62, 5.13], [1.38, 4.73, 3.94], [3.88, 1.74, 2.36], [10.2, 10.05, 7.05], [6.33, 8.2, 4.21], [8.44, 4.48, 0.57], [5.63, 7.93, 7.61], [10.46, 1.78, 7.09], [3.41, 9.92, 2.1], [2.67, 7.98, 8.47], [6.12, 4.87, 8.19], [9.4, 7.66, 1.73], [0.98, 0.73, 1.78], [4.14, 2.39, 10.61], [5.31, 7.92, 10.29], [9.64, 3.73, 3.38], [8.61, 10.05, 0.81], [7.21, 9.84, 9.15], [1.67, 7.51, 3.48], [6.53, 8.1, 1.84], [2.77, 4.74, 0.67], [3.89, 5.93, 8.91], [5.93, 5.15, 5.56], [2.15, 10.28, 6.85], [1.13, 9.94, 4.35], [0.68, 9.04, 1.17], [2.25, 4.19, 9.03], [10.67, 9.07, 9.7]], "Sc": [[2.42, 0.51, 3.25], [0.02, 8.57, 3.04], [10.6, 1.98, 3.03], [4.35, 3.68, 9.0], [3.97, 0.54, 0.57], [2.31, 8.41, 5.2], [10.28, 4.96, 4.81], [7.25, 3.46, 6.84], [5.45, 9.63, 2.71], [9.18, 2.81, 10.39], [4.28, 9.02, 8.97], [7.57, 8.24, 8.03]]}}, "density": {"method": "The volume that VASP's r²SCAN+rVV10 gave after the learned potential's quench.", "known_error": "It was 4% from the measured density (root mean square) in 45 oxide glasses and dense films.", "g_per_cm3": 7.58}, "thermal_conductivity": {"method": "Calculated by the harmonic theory of Allen and Feldman, in r²SCAN+rVV10 without spin, by our plane-wave PAW DFT code. That relaxed the cell's atoms again at its volume, to 0.003 eV/Å, and found its force constants by perturbation theory, at 500 eV and Γ. They were interpolated to 4×4×4 wavevectors, with the long-ranged forces of the Born charges. A mode's diffusivity sums its couplings to the others by the heat flux, and we gave that sum's delta function a Gaussian's standard deviation of 1.1 meV, which is four spacings of the lower half of the modes. The modes have Bose–Einstein statistics, and the structure is frozen at every temperature. Anharmonicity, the long free paths of sound waves, any electrons' heat and a film's interfaces are left out.", "known_error": "It usually reads low, and it failed its check on films. For about 55 bulk oxide glasses at room temperature, it gave a median 0.8 of the measured value, and 0.65 to 1.1 for eight in ten. About a quarter of those were measured as diffusivities, which we multiplied by our own heat capacities. For 19 oxide and nitride films the median was 0.8 too, but that range was 0.5 to 1.6, and it predicted the changes between one laboratory's films no better than assuming none. In–Zn and In–Ga–Zn oxides read 0.45 to 0.75, and no oxide of Hf or Zr could be checked. Other temperatures are nearly unchecked, and the cold values can be much lower still, as Si₃N₄'s was at 100 K.", "at_300_k_w_per_m_k": 0.778, "along_x_y_and_z_at_300_k_w_per_m_k": [0.779, 0.761, 0.795], "by_temperature_w_per_m_k": {"100 K": 0.388, "150 K": 0.531, "200 K": 0.64, "250 K": 0.72, "300 K": 0.778, "400 K": 0.851, "500 K": 0.892, "600 K": 0.917}}, "dielectric_response": {"method": "Perturbation theory in r²SCAN+rVV10 by our DFT code, on a shifted 2×2×2 mesh, with the ions' part from the harmonic modes at Γ. One soft mode can dominate that part in a cell.", "known_error": "These weren't themselves checked against measurements. In 356 oxide cells both constants were a median 2% above those of a method in VASP, whose static constant erred by about 25% against measured oxides. That one was 1.6 to 1.8 times too high for five of nine films with much La or Zr, and only 0.4 to 0.6 of the four highest measured constants, those of Nb₂O₅, SrTa₂O₆, LaLuO₃ and a bismuth borate.", "electronic_dielectric_constant": 5.12, "static_dielectric_constant": 20.6, "mean_born_charges_e": {"Al": 2.98, "Hf": 4.71, "N": -3.16, "O": -2.55, "Sc": 3.77}}, "notes_on_the_results": {"remarks": ["3 of the 6 melts showed Bragg peaks at first, and ended amorphous only when cooled again, faster."]}, "run_times": ["r²SCAN+rVV10 relaxation, perturbation theory with a field and Allen–Feldman sums in our DFT code (100 atoms): 890 s on 16 vCPUs (AMD EPYC)."]}